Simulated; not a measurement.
{"formula": "RhGa3", "space_group": "P4_2/mnm", "property": "surface energy and work function", "of": {"face": "(1 0 0)", "termination": "half a plane of Ga, with 2 Ga at 0.93 Å and Rh at 1.04 Å beneath it as cut"}, "method": {"name": "r²SCAN on a slab", "program": "dft", "known_error": "In our r²SCAN tests, work functions were 0.2 eV too low on average and up to 0.7 (37 faces of 16 crystals), and five elements' mean surface energies within 21% of measurement; compounds' are untested."}, "notes": ["The surface stress is rough: in our test on one face of a metal, it went from 0.8 to 1.9 N/m with the mesh and the thickness.", "The cut leaves half of one plane on each side, and a face that ends in a whole plane can have very different values.", "The cut breaks 23.4 Ga–Ga (2.62 to 2.99 Å), 14.1 Rh–Ga (2.44 to 2.57 Å) and 2.3 Rh–Rh (2.93 Å) bonds per nm², for the two new faces together.", "The slab is bare and stoichiometric. A learned potential (PET-OMat) chose its cut and starting positions, from which r²SCAN relaxed it. A reconstruction may have been missed, and no other thickness was tried."], "values": {"surface_energy_J_per_m2": 1.14, "work_function_eV": 4.35, "tensile_surface_stress_averaged_over_directions_N_per_m": 0.7, "outer_atoms_move_out_from_slab_middle_A": {"Ga": {"least": -0.28, "greatest": 0.4}}}, "structure": {"cell": {"a": 6.482, "c": 6.58}, "sites": [["Rh", "4f", 0.1597, 0.1597, 0], ["Ga", "4c", 0, 0.5, 0], ["Ga", "8j", 0.357, 0.357, 0.2489]], "relaxed_in": "r²SCAN", "starting_structure": "a calculated one from the Materials Project", "slab": {"atoms": 64, "thickness_A": 13.0, "surface_cell": {"a": 6.48, "b": 13.16, "gamma": 90.0}}}, "ground_state": {"method": "r²SCAN", "program": "dft", "energy_above_hull_meV_per_atom": 16, "magnetic_order": "none"}, "notes_on_the_results": {"notes": ["Another cut of this face gives 1.17 J/m², as the mean of its two sides.", "The remaining notes are on the crystal's structure and ground state.", "Another structure of this formula, in space group Cmcm, lies 16 meV per atom below the crystal."]}, "run_times": {"this_property": ["The learned potential PET-OMat, first guess at the structure, which DFT may not use (16 atoms): 10 s on 4 vCPUs (AMD EPYC).", "The learned potential PET-OMat, screening and relaxations of candidate slabs, 3 runs (at most 112 atoms): from 92 s (1 face) to 9.7 min (13 faces) on 16 vCPUs, summing to 13 min.", "r²SCAN relaxation in a fixed cell, 4 runs (cell with vacuum): from 40 s (32 atoms, 36 k-points, 7 steps) to 3.8 min (64 atoms, 18 k-points, 8 steps) on 16 vCPUs, summing to 7.7 min.", "r²SCAN relaxation in a fixed cell (48 atoms, 16 k-points, cell with vacuum, 7 steps): 6 s on one H100 GPU.", "r²SCAN single point, 5 runs: from 55 s (16 atoms, 810 k-points) to 4.3 min (48 atoms, 36 k-points, cell with vacuum) on 4 vCPUs, summing to 13 min.", "r²SCAN single point, 4 runs: from 28 s (16 atoms, 810 k-points) to 83 s (64 atoms, 45 k-points, cell with vacuum) on 16 vCPUs, summing to 4.2 min.", "Together these used 7.5 vCPU-hours and 6 s of an H100.", "These runs were for 5 cuts of its faces together."]}}